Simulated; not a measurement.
{"formula": "CsLiSO4", "space_group": "Pnma", "property": "band gap", "method": {"name": "HSE06, without phonons or spin–orbit coupling, but for the values that name the coupling", "program": "dft"}, "structure": {"cell": {"a": 8.659, "b": 5.456, "c": 9.567}, "sites": [["Cs", "4c", 0.0034, 0.25, 0.2184], ["Li", "4c", 0.3204, 0.25, 0.9171], ["S", "4c", 0.2091, 0.25, 0.5798], ["O", "4c", 0.0391, 0.25, 0.5783], ["O", "4c", 0.2653, 0.25, 0.7255], ["O", "8d", 0.2316, 0.5291, 0.0071]], "relaxed_in": "r²SCAN", "starting_structure": "a measured one from the Crystallography Open Database"}, "values": {"band_gap_eV": 7.13, "gap_type": "direct", "valence_top_at": "Γ", "conduction_bottom_at": "Γ", "least_direct_gap_eV": 7.13, "band_gap_with_spin_orbit_eV": 7.13}, "ground_state": {"method": "r²SCAN", "program": "dft", "energy_above_hull_meV_per_atom": 0, "band_gap_eV": 6.11, "magnetic_order": "none"}, "notes_on_the_results": {"notes": ["Spin–orbit coupling doesn't change the gap in r²SCAN on this structure, and so is taken not to change HSE06's."], "on_the_method": {"known_error": "In our tests on 19 crystals other than halides to which it gave over 6 eV, HSE06 missed the measured gap, mostly an edge of absorption, by 0.65 eV on average, and was usually too narrow."}}, "run_times": {"this_property": ["HSE06 single point with band energies (28 atoms, 18 k-points, bands at 6 k-points): 35 s on 16 vCPUs (AMD EPYC).", "r²SCAN+SOC single point with band energies (28 atoms, 24 k-points, with a search for the band edges over many further k-points): 23 s on 16 vCPUs (AMD EPYC).", "Together these used 15 vCPU-minutes.", "Of these, the runs added for a study of the band edges with spin–orbit coupling (methods run: r²SCAN+SOC) used 6.1 vCPU-minutes.", "A calculation may also rest on runs that weren't added for it."]}}